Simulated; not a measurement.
{"material": "amorphous Hf₅₂Si₂₅Zr₂₃ oxide", "family": "amorphous high-κ oxides", "design": {"base": "Hf", "second": "Si", "second_percent": 25, "third": "Zr", "third_percent": 23, "fourth": null, "fourth_percent": 0, "nitrogen": 0}, "nominal_atomic_percent": {"Hf": 17.33, "O": 66.67, "Si": 8.33, "Zr": 7.67}, "method": "One cell of this glass, which learned potentials quenched from the melt and DFT then relaxed. One cell's values scatter about the glass's. Springs kept the hot anions from pairing. So fast a quench leaves more disorder than a real glass has, and the composition may really crystallise or unmix. VASP then calculated the cells in r²SCAN+rVV10 at one k-point, without spin. A cell counts as relaxed if no force is over 0.15 eV/Å. A learned potential proposes how the ions follow a strain or a field, and directions in which it slides are pinned. That can leave one cell's modulus a fifth too high. The moduli are Voigt's averages, an upper bound. Neighbours are counted within 1.32 times the cation's usual distance to its three nearest anions, and their means are over the cations. The mean bond length averages each kind of bond's median. The formation energy is from the elements' crystals and molecules, whose runs had their own cutoff and k-meshes, with no correction. The electrons' responses are plain r²SCAN's. The spectrum is of independent electrons on a finer mesh, with the empty bands raised by HSE06's shift. Tauc's line is fitted where α is 30,000 to 200,000 per cm, and no gap is given where it ends well below the cells' lowest transitions. The index is at 633 nm, from ε∞ in a finite field, with that spectrum's dispersion.", "check_against_measurements": {"summary": "Against measurements on dense films and bulk glasses of oxides and oxynitrides, this method's mean error, and its root-mean-square error in a change, were: density 1% low and 5% (45 cases); Young's modulus 18% low and 21% (29 cases); index 1% high and 3% (34 cases); dielectric constant κ 3% low and 37% (76 cases); Tauc gap 13% low and 23% (31 cases, and 1 with no value). Over amorphous materials of all sorts, they were 1% high and 2% for 50 bond lengths, and 1% high and 13% for 53 coordination numbers. No formation energy or thermal conductivity was compared.", "properties": {"density": {"bar": "met", "least_change_taken_as_resolved": "12%"}, "Young's modulus": {"bar": "missed, with an error in a change of 21% (23% among films), against a bar of 11% and 64% for predicting no change", "least_change_taken_as_resolved": "26%"}, "refractive index": {"bar": "missed, with an error in a change of 4.1% among films, against a bar of 3.5% and 19% for predicting no change", "least_change_taken_as_resolved": "7%"}, "dielectric constant κ": {"bar": "missed, with an error in a change of 37% (45% among films), against a bar of 15% and 90% for predicting no change", "least_change_taken_as_resolved": "57%"}, "Tauc gap": {"bar": "missed, with an error in a change of 23%, against a bar of 9% and 39% for predicting no change", "least_change_taken_as_resolved": "26%"}, "mean bond length": {"bar": "missed, with an error in a change of 2.7% among films, against a bar of 2% and 22% for predicting no change", "least_change_taken_as_resolved": "4%"}, "mean coordination number": {"bar": "missed, with an error in a change of 13% (15% among films), against a bar of 10% and 69% for predicting no change", "least_change_taken_as_resolved": "17%"}}}, "atoms_in_the_cell": {"Hf": 18, "O": 68, "Si": 8, "Zr": 8}, "density_g_per_cm3": 6.81, "youngs_modulus_gpa": 106.371, "mean_coordination": 5.794, "mean_bond_length_angstrom": 2.058, "formation_energy_ev_per_atom": -3.51, "static_dielectric_constant": 16.321, "refractive_index": 1.982, "tauc_gap_ev": 5.24, "bulk_modulus_gpa": 67.176, "shear_modulus_gpa": 43.027, "electronic_dielectric_constant": 3.823, "hse06_gap_between_levels_at_gamma_ev": 5.418, "failures": [], "structure_from_the_learned_potential": {"cubic_cell_side_angstrom": 10.887, "positions_angstrom": {"Hf": [[10.647, 2.059, 4.037], [8.307, 8.388, 0.53], [2.955, 7.989, 3.878], [1.697, 10.676, 4.962], [3.479, 4.852, 2.523], [2.024, 2.679, 6.518], [5.373, 2.937, 0.792], [1.328, 0.899, 9.769], [7.986, 0.97, 1.197], [4.465, 2.083, 4.696], [4.702, 10.066, 6.489], [10.037, 8.13, 5.164], [0.94, 4.3, 9.171], [5.326, 10.568, 2.489], [7.543, 4.948, 2.073], [7.411, 10.88, 4.927], [5.074, 7.584, 1.126], [6.266, 7.156, 4.74]], "O": [[6.366, 6.659, 2.757], [9.07, 10.012, 1.514], [8.048, 3.923, 6.394], [3.545, 4.087, 4.369], [8.958, 6.678, 10.127], [2.631, 10.299, 9.166], [2.692, 4.582, 9.789], [1.069, 0.311, 0.819], [9.822, 7.648, 7.311], [0.793, 3.712, 4.968], [5.862, 5.396, 5.911], [8.731, 1.837, 4.846], [4.54, 5.552, 8.154], [4.496, 5.96, 0.058], [9.76, 4.425, 1.409], [0.61, 1.379, 5.789], [7.247, 2.851, 1.53], [9.611, 1.897, 1.942], [6.657, 7.327, 10.54], [0.881, 2.781, 2.329], [4.037, 8.654, 7.762], [0.265, 2.808, 10.609], [3.263, 0.937, 6.237], [10.758, 7.913, 3.179], [8.125, 6.975, 5.437], [8.599, 0.776, 10.217], [5.159, 0.148, 4.458], [7.245, 4.832, 0.059], [2.011, 4.595, 7.178], [10.748, 10.832, 8.858], [3.26, 9.409, 5.306], [7.235, 0.278, 2.978], [8.38, 4.24, 3.788], [6.234, 0.767, 6.464], [4.741, 8.688, 3.012], [2.545, 1.471, 3.865], [1.333, 2.371, 8.334], [1.957, 9.575, 3.125], [4.308, 7.077, 5.126], [2.065, 6.289, 4.983], [10.414, 5.38, 8.227], [8.998, 9.099, 9.604], [8.233, 0.054, 7.811], [3.986, 8.62, 10.412], [5.938, 0.927, 0.479], [6.893, 2.374, 8.371], [6.324, 2.775, 4.715], [0.521, 5.817, 10.57], [4.67, 1.788, 2.542], [6.392, 9.273, 1.1], [8.833, 9.624, 4.83], [0.06, 0.198, 3.582], [4.286, 3.279, 6.605], [8.687, 6.753, 1.78], [6.259, 9.079, 5.603], [5.171, 3.716, 9.724], [3.325, 6.823, 2.204], [0.67, 9.178, 5.719], [10.725, 8.203, 0.514], [1.732, 7.785, 8.937], [3.676, 10.59, 1.372], [5.425, 4.452, 2.19], [1.058, 5.369, 2.901], [7.373, 5.594, 8.372], [3.236, 3.409, 1.251], [10.39, 5.934, 5.201], [5.62, 10.817, 8.651], [3.26, 1.504, 10.5]], "Si": [[9.181, 10.639, 9.117], [0.835, 5.303, 4.535], [3.046, 8.679, 9.022], [7.832, 3.243, 4.915], [6.808, 0.842, 7.985], [7.488, 6.037, 9.944], [10.562, 3.025, 1.239], [4.194, 5.038, 9.675]], "Zr": [[10.682, 6.33, 1.52], [10.647, 7.414, 9.195], [2.605, 1.51, 1.824], [0.161, 9.67, 2.03], [6.075, 4.041, 7.575], [3.713, 5.4, 6.156], [4.422, 10.761, 10.359], [8.978, 5.776, 6.845]]}}, "structure_relaxed_by_dft": {"cubic_cell_side_angstrom": 10.862, "positions_angstrom": {"Hf": [[10.612, 2.065, 4.023], [8.276, 8.361, 0.548], [2.89, 7.979, 3.89], [1.7, 10.663, 4.947], [3.467, 4.86, 2.512], [2.016, 2.665, 6.503], [5.386, 2.947, 0.806], [1.322, 0.893, 9.736], [7.965, 0.955, 1.203], [4.463, 2.096, 4.689], [4.695, 10.074, 6.474], [10.023, 8.089, 5.14], [0.917, 4.29, 9.125], [5.308, 10.541, 2.499], [7.533, 4.933, 2.096], [7.412, 10.845, 4.925], [5.048, 7.573, 1.139], [6.232, 7.168, 4.727]], "O": [[6.35, 6.653, 2.749], [9.048, 9.984, 1.513], [8.016, 3.908, 6.39], [3.546, 4.1, 4.359], [8.933, 6.645, 10.135], [2.632, 10.271, 9.13], [2.675, 4.506, 9.773], [1.065, 0.313, 0.812], [9.791, 7.647, 7.268], [0.794, 3.695, 4.951], [5.85, 5.417, 5.918], [8.704, 1.81, 4.86], [4.502, 5.555, 8.152], [4.447, 5.92, 0.101], [9.742, 4.419, 1.396], [0.6, 1.371, 5.774], [7.244, 2.839, 1.57], [9.591, 1.886, 1.937], [6.623, 7.289, 10.544], [0.885, 2.77, 2.316], [4.035, 8.623, 7.719], [0.259, 2.789, 10.571], [3.267, 0.938, 6.242], [10.825, 7.876, 3.162], [8.101, 6.971, 5.398], [8.585, 0.755, 10.19], [5.149, 0.166, 4.462], [7.207, 4.8, 0.091], [1.988, 4.584, 7.165], [10.737, 10.738, 8.846], [3.275, 9.405, 5.279], [7.22, 0.259, 2.978], [8.43, 4.199, 3.784], [6.23, 0.805, 6.442], [4.721, 8.669, 3.02], [2.549, 1.496, 3.875], [1.303, 2.351, 8.306], [1.984, 9.605, 3.094], [4.277, 7.065, 5.092], [2.035, 6.279, 4.996], [10.367, 5.39, 8.19], [8.933, 9.052, 9.573], [8.227, 0.051, 7.769], [3.983, 8.596, 10.377], [5.937, 0.943, 0.465], [6.896, 2.377, 8.376], [6.31, 2.809, 4.674], [0.529, 5.808, 10.519], [4.667, 1.781, 2.531], [6.369, 9.265, 1.096], [8.843, 9.594, 4.77], [0.069, 0.209, 3.566], [4.27, 3.277, 6.597], [8.68, 6.747, 1.809], [6.255, 9.077, 5.584], [5.16, 3.712, 9.693], [3.303, 6.833, 2.208], [0.717, 9.112, 5.662], [10.691, 8.187, 0.497], [1.727, 7.758, 8.904], [3.67, 10.565, 1.354], [5.424, 4.446, 2.22], [1.08, 5.344, 2.887], [7.341, 5.574, 8.371], [3.25, 3.4, 1.254], [10.343, 5.906, 5.172], [5.618, 10.79, 8.619], [3.235, 1.5, 10.472]], "Si": [[9.158, 10.588, 9.086], [0.823, 5.283, 4.52], [3.047, 8.651, 8.982], [7.826, 3.227, 4.911], [6.805, 0.852, 7.967], [7.463, 6.005, 9.944], [10.538, 3.015, 1.226], [4.157, 5.018, 9.668]], "Zr": [[10.672, 6.318, 1.504], [10.61, 7.403, 9.167], [2.604, 1.507, 1.823], [0.176, 9.662, 2.013], [6.041, 4.028, 7.577], [3.698, 5.407, 6.148], [4.415, 10.739, 10.33], [8.915, 5.778, 6.828]]}}, "run_times": ["melt and quench on the learned potential PET-MAD-S 1.6 (with VASP's single points, to correct its pressure), 6 runs (99 to 102 atoms): 7,285 to 7,891 s each on 4 vCPUs (AMD EPYC).", "r²SCAN+rVV10 relaxation in VASP, 6 runs (99 to 102 atoms): 333 to 674 s each on 16 vCPUs (AMD EPYC).", "r²SCAN response to a field in VASP, 4 runs (99 to 102 atoms): 1,675 to 2,453 s each on 16 vCPUs (AMD EPYC).", "r²SCAN+rVV10 force constants in VASP, 4 runs (99 to 102 atoms): 459 to 985 s each on 16 vCPUs (AMD EPYC, Intel Xeon).", "r²SCAN+rVV10 elastic constants in VASP, 6 runs (99 to 102 atoms): 785 to 1,317 s each on 16 vCPUs (AMD EPYC, Intel Xeon).", "HSE06 levels in VASP, 4 runs (99 to 102 atoms): 171 to 337 s each on 16 vCPUs (AMD EPYC, Intel Xeon).", "r²SCAN optical spectrum in VASP, 4 runs (99 to 102 atoms): 677 to 1,122 s each on 16 vCPUs (AMD EPYC, Intel Xeon)."]}